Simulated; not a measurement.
{"formula": "LiInAs2O7", "space_group": "C2", "property": "orbital make-up of the electronic states", "method": {"name": "r²SCAN, with Löwdin's projections of the states", "program": "our DFT code", "known_error": "In our tests on 61 crystals, our DFT code and VASP agreed within 0.05 eV on a centre and 1 point on a share nine times in ten, but another choice of orbitals often changes a share by 10 to 60% of itself, and typically moves a centre by 0.1 eV, or by 0.3 for an early metal's d and 0.7 for a metal's p."}, "notes": ["Our DFT code projects the states on free atoms' orbitals, made orthogonal by Löwdin's method, and our own script averages over energy, so counts and shares are approximate.", "A shell's centre is the mean energy of the middle 80% of its filled states, over all its element's atoms, and its marks are the means around their 10% and 90% points. Its count includes its share of the bonds, so a formally empty shell has one too.", "What a shell has below the lowest energy that is counted, as in the 2s bands of N, O and F, is left out, so its count can be short.", "Energies are from the valence-band top, and states are counted down to −12 eV, or −17 for In 5s and As 4s. A shell may have gaps between its marks, so its centre is a mean and needn't be a level. Weight in a distant band can pull a mark far out, and the centre too.", "The shares of the highest filled and the lowest empty state are means over any states that are degenerate with them. Those within 0.3 eV can differ, since a flatter band nearby can outweigh that state.", "The rest of the states lies in shells that aren't named, such as most elements' outer s, or in no orbital, as between the atoms. At the lowest empty state it is so large that the named shells are a poor description. Most metals' empty p shells aren't projected on, so their neighbours' counts and shares take in part of that weight.", "These states are calculated without spin–orbit coupling, which would split In 5p.", "The remaining notes are on the crystal's structure and ground state.", "The gap in r²SCAN is typically 20 to 30% too narrow, by our tests."], "values": {"filled_shells": {"In 5s": {"electrons_per_atom": 0.5, "centre_eV": -5.33, "lower_mark_eV": -8.0, "upper_mark_eV": -2.4}, "In 5p": {"electrons_per_atom": 0.7, "centre_eV": -3.59, "lower_mark_eV": -6.7, "upper_mark_eV": -1.4}, "As 4s": {"electrons_per_atom": 0.5, "centre_eV": -8.34, "lower_mark_eV": -10.3, "upper_mark_eV": -5.6}, "As 4p": {"electrons_per_atom": 1.2, "centre_eV": -4.44, "lower_mark_eV": -7.0, "upper_mark_eV": -2.3}, "O 2p": {"electrons_per_atom": 5.0, "centre_eV": -2.03, "lower_mark_eV": -5.7, "upper_mark_eV": -0.3}}, "shares_within_0.3_eV_of_the_valence_band_top_percent": {"O 2p": 98, "the rest": 2}, "shares_within_0.3_eV_of_the_conduction_band_bottom_percent": {"As 4s": 21, "In 5s": 20, "O 2p": 18, "In 5p": 1, "the rest": 39}, "shares_of_the_highest_filled_state_percent": {"O 2p": 99, "the rest": 1}, "shares_of_the_lowest_empty_state_percent": {"As 4s": 21, "In 5s": 21, "O 2p": 16, "the rest": 42}}, "structure": {"cell": {"a": 6.821, "b": 8.671, "c": 4.849, "beta": 103.64}, "sites": [["Li", "2a", 0, 0, 0], ["In", "2a", 0, 0.6217, 0], ["As", "4c", 0.2196, 0.2922, 0.4081], ["O", "2b", 0, 0.2329, 0.5], ["O", "4c", 0.112, 0.8101, 0.2799], ["O", "4c", 0.1986, 0.4599, 0.2387], ["O", "4c", 0.2463, 0.1422, 0.2008]], "relaxed_in": "r²SCAN", "starting_structure": "a calculated one from the Alexandria database"}, "ground_state": {"method": "r²SCAN", "program": "our DFT code", "energy_above_hull_meV_per_atom": 5, "magnetic_order": "none"}, "run_times": {"this_property": ["Our DFT code, r²SCAN single point with density of states (11 atoms, 150 k-points, 1,452-point k-mesh for the density of states): 37 s on 16 vCPUs (Intel Xeon)."]}}